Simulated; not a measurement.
{"formula": "Ti2N2BrCl", "space_group": "Pmm2", "property": "electric field gradients and quadrupole couplings", "method": {"name": "r²SCAN+rVV10", "program": "dft", "known_error": "In our tests on 74 crystals, 83 quadrupole couplings of various elements lay typically 10% from the measured ones, and within 25% four times in five, though small ones can be far off."}, "notes": ["The gradients are for atoms at rest. Vzz is the tensor's principal value of largest size. A coupling is the size of eQVzz/h, for the isotope's tabulated quadrupole moment Q (Stone, IAEA, INDC(NDS)-0833, 2021). A site's number counts its element's sites in the structure's order."], "caution": "The crystal's structure or ground state is in some doubt; see the notes after the results.", "values": {"sites": {"Ti1": {"Vzz_1e21_V_per_m2": 5.26, "asymmetry": 0.57, "isotope": "49Ti", "quadrupole_coupling_size_MHz": 31.4, "highest_NQR_line_MHz": 6.5}, "Ti2": {"Vzz_1e21_V_per_m2": 5.07, "asymmetry": 0.63, "isotope": "49Ti", "quadrupole_coupling_size_MHz": 30.3, "highest_NQR_line_MHz": 6.21}, "N1": {"Vzz_1e21_V_per_m2": 0.45, "asymmetry": 0.09, "isotope": "14N", "quadrupole_coupling_size_MHz": 0.222, "highest_NQR_line_MHz": 0.172}, "N2": {"Vzz_1e21_V_per_m2": 0.43, "asymmetry": 0.34, "isotope": "14N", "quadrupole_coupling_size_MHz": 0.213, "highest_NQR_line_MHz": 0.178}, "Br": {"Vzz_1e21_V_per_m2": -13.0, "asymmetry": 0.05, "isotope": "79Br", "quadrupole_coupling_size_MHz": 97.4, "highest_NQR_line_MHz": 48.7}, "Cl": {"Vzz_1e21_V_per_m2": -5.82, "asymmetry": 0.48, "Vzz_axis": "along b", "isotope": "35Cl", "quadrupole_coupling_size_MHz": 11.5, "highest_NQR_line_MHz": 5.97}}}, "structure": {"cell": {"a": 3.304, "b": 3.917, "c": 8.07}, "sites": [["Ti", "1a", 0, 0, 0], ["Ti", "1d", 0.5, 0.5, 0.1891], ["N", "1b", 0, 0.5, 0.0503], ["N", "1c", 0.5, 0, 0.1391], ["Br", "1b", 0, 0.5, 0.4349], ["Cl", "1c", 0.5, 0, 0.7734]], "relaxed_in": "r²SCAN+rVV10", "starting_structure": "a calculated one from the Open Quantum Materials Database"}, "ground_state": {"method": "r²SCAN+rVV10", "program": "dft", "energy_above_hull_meV_per_atom": 2, "magnetic_order": "none"}, "notes_on_the_results": {"notes": ["By Löwdin's projections, Cl's p orbital along the axis of Vzz holds 1.88 electrons, and the two across it 1.77 each on average. These counts move charge from anions to cations, so they compare only between sites with like neighbours, and to about 0.03 electron. In our tests an imbalance of under 0.2 electron followed the gradient poorly.", "The remaining notes are on the crystal's structure and ground state.", "At its size, the gap in r²SCAN+rVV10 is typically 20 to 40% too narrow, by our tests, and can be under half the real one."]}, "run_times": {"this_property": ["r²SCAN+rVV10 single point with electric field gradients (6 atoms, 378 k-points): 17 s on 4 vCPUs (Intel Xeon).", "r²SCAN+rVV10 single point (6 atoms, 378 k-points): 38 s on 4 vCPUs (Intel Xeon).", "Together these used 3.7 vCPU-minutes."]}}